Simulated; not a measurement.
{"formula": "NaBaBS3", "space_group": "C2/m", "property": "Bader charges", "method": {"name": "r²SCAN, with Bader's analysis of the density", "program": "our DFT code", "known_error": "In our tests on over 100 crystals, our DFT code's and VASP's mean charges of an element differed by 0.01 e in the median, and by about 0.3 e at most, in perchlorates, where our DFT code's match a calculation with all the electrons."}, "notes": ["A Bader charge is not an oxidation state: in a salt it's usually smaller, and in an alloy it also counts how the atoms share the space.", "Our own script averages the atoms' charges, and gives any maximum of the density on a bond between two like atoms of a non-metal or metalloid to those atoms.", "The remaining notes are on the crystal's structure and ground state.", "The gap in r²SCAN is typically 20 to 30% too narrow, by our tests."], "structure": {"cell": {"a": 11.573, "b": 6.745, "c": 7.304, "beta": 103.67}, "sites": [["Na", "2a", 0, 0, 0], ["Na", "2c", 0, 0, 0.5], ["Ba", "4i", 0.3354, 0, 0.2721], ["B", "4i", 0.3324, 0, 0.748], ["S", "4i", 0.1958, 0, 0.8308], ["S", "8j", 0.1, 0.2692, 0.2994]], "relaxed_in": "r²SCAN", "starting_structure": "a calculated one from the Open Quantum Materials Database"}, "values": {"mean_charges_e": {"Na": 0.86, "Ba": 1.54, "B": 1.77, "S": -1.39}, "mean_basin_volumes_Å3": {"Na": 8.9, "Ba": 27.5, "B": 4.5, "S": 32.5}}, "ground_state": {"method": "r²SCAN", "program": "our DFT code", "energy_above_hull_meV_per_atom": 0, "magnetic_order": "none"}, "run_times": {"this_property": ["Our DFT code, r²SCAN single point with Bader charges (12 atoms, 144 k-points): 32 s on 4 vCPUs (Intel Xeon)."]}}